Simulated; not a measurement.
{"formula": "TiPtSn", "space_group": "F-43m", "property": "relaxed structure and ground state", "method": {"name": "B3LYP", "program": "dft", "in_general": "The crystal is relaxed with density functional theory in a plane-wave PAW code, using B3LYP, a hybrid functional that was fitted to molecules, with a fifth of exact exchange, with spin. DFT starts from a learned potential's guess (PET-MAD or PET-OMat) where that lies near the starting structure, and from the starting structure too where the guess goes far. A few collinear magnetic orders are tried wherever a moment survives, and the relaxation keeps the starting symmetry unless such an order lowers it. All this is at 0 K, for perfectly ordered crystals, without zero-point energy, spin–orbit coupling, a Hubbard U or long-range dispersion forces. Here r²SCAN relaxes each crystal first and searches its magnetic orders. B3LYP then relaxes it again on a coarser k-mesh, and its energy is corrected to the usual mesh by the change that r²SCAN shows between the two. In HSE06, where we tested it, that leaves an error of about 2 meV per atom in an insulator, and up to 20 in a metal. Where both functionals give a crystal no moments and a gap of over 0.15 eV, and r²SCAN shows that the coarser mesh displaces its structure, that is corrected in the same way."}, "values": {"volume_Å3_per_atom": 20.29, "density_g_per_cm3": 9.87, "band_gap_eV": 1.77, "least_direct_gap_eV": 2.5, "magnetic_order": "none"}, "structure": {"cell": {"a": 6.244}, "sites": [["Ti", "4a", 0, 0, 0], ["Pt", "4c", 0.25, 0.25, 0.25], ["Sn", "4b", 0.5, 0.5, 0.5]], "relaxed_in": "B3LYP", "starting_structure": "a measured one from the Crystallography Open Database", "before_relaxation": {"space_group": "F-43m", "cell": {"a": 6.16}, "sites": [["Ti", "4a", 0, 0, 0], ["Pt", "4c", 0.25, 0.25, 0.25], ["Sn", "4b", 0.5, 0.5, 0.5]]}}, "measured": ["Measured at an unlisted temperature: a = 6.160 Å (Palstra et al., Journal of Magnetism and Magnetic Materials 67, 331, 1987; COD 1522660). The relaxed volume is 4.2% larger."], "notes_on_the_results": {"notes": ["Relaxed TiPtSn: space group F-43m, 3 atoms in the primitive cell, 20.29 Å³ per atom, 9.87 g/cm³", "Neighbours: Ti has 4 Pt at 2.70 Å and 6 Sn at 3.12 Å. Pt has 4 Ti at 2.70 Å and 4 Sn at 2.70 Å. Sn has 4 Pt at 2.70 Å and 6 Ti at 3.12 Å.", "Formation energy: −0.955 eV per atom, from hcp Ti (space group P6_3/mmc), fcc Pt (space group Fm-3m, ferromagnetic in the lowest state that our search found in B3LYP, unlike the real metal) and grey Sn (space group Fd-3m).", "Magnetism: no moments.", "r²SCAN had relaxed the crystal to 19.75 Å³ per atom.", "Band gap (B3LYP): 1.77 eV, indirect, from Γ to X. The least direct gap is 2.50 eV, at a point near k = (0.28, 0.28, 0). On this structure r²SCAN's gap is 0.95 eV, and its least direct gap is 1.60 eV. Here k is in the reciprocal axes of the conventional cell."]}, "run_times": {"this_calculation": ["r²SCAN single point, 4 runs (3 atoms): from 6 s (9×9×9 k-mesh) to 9 s (6×6×6 k-mesh, spin-polarised) on 4 vCPUs (Intel Xeon), summing to 29 s.", "r²SCAN relaxation (3 atoms, 7×7×7 k-mesh, 5 steps): 4 s on 4 vCPUs (Intel Xeon 6975P-C).", "B3LYP relaxation (3 atoms, 5×5×5 k-mesh, 4 steps): 13 s on 16 vCPUs (Intel Xeon).", "r²SCAN single point with band energies, 3 runs (3 atoms, 7×7×7 k-mesh): from 5 s (bands at 12 k-points) to 8 s (bands at 72 k-points) on 4 vCPUs (Intel Xeon), summing to 20 s.", "B3LYP single point (3 atoms, 6×6×6 k-mesh): 5 s on 16 vCPUs (AMD EPYC).", "B3LYP single point with band energies (3 atoms, 6×6×6 k-mesh, bands at 1 k-point): 16 s on 16 vCPUs (AMD EPYC).", "Together these used 13 vCPU-minutes."]}}